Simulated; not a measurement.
{"formula": "SnS", "space_group": "Pnma", "property": "relaxed structure and ground state", "method": {"name": "OFR2", "program": "VASP 6.6.1", "in_general": "The crystal is relaxed with density functional theory in VASP, a plane-wave PAW code, using OFR2, a meta-GGA functional that takes the density's Laplacian in place of the orbitals' kinetic energy, with spin. DFT starts from a learned potential's guess (PET-MAD or PET-OMat) where that lies near the starting structure, and from the starting structure too where the guess goes far. A few collinear magnetic orders are tried wherever a moment survives, and the relaxation keeps the starting symmetry unless such an order lowers it. All this is at 0 K, for perfectly ordered crystals, without zero-point energy, spin–orbit coupling, a Hubbard U or long-range dispersion forces. VASP gives the energies, forces and stresses, and our own optimiser moves the atoms and the cell, with the stress corrected for the finite cutoff. In our tests 14 of 17 magnets with up to four atoms gave a result, for 4 to 38 core-hours each, and most larger ones hadn't after three hours on 16 CPUs. Its stress missed its energy's slope by enough to move the volumes of elemental H, Mn and Fe by 4 to 5%, and its forces on Zr were noisy by up to 0.08 eV/Å. Two elements that it doesn't take here converged in it to energies that seem too low by over 0.1 eV per atom, and a compound could do the same.", "caveats": ["In our tests this functional took one or more elements, which it isn't run on, to energies that seem too low by over 0.1 eV per atom. A compound could do the same."]}, "values": {"volume_Å3_per_atom": 24.11, "density_g_per_cm3": 5.19, "formation_energy_eV_per_atom": -0.48, "band_gap_eV": 0.81, "least_direct_gap_eV": 1.04, "magnetic_order": "none"}, "structure": {"cell": {"a": 11.113, "b": 3.955, "c": 4.389}, "sites": [["Sn", "4c", 0.118, 0.25, 0.1254], ["S", "4c", 0.3512, 0.25, 0.0185]], "relaxed_in": "OFR2", "starting_structure": "a measured one from the Crystallography Open Database", "before_relaxation": {"space_group": "Pnma", "cell": {"a": 11.2, "b": 3.987, "c": 4.334}, "sites": [["Sn", "4c", 0.1194, 0.25, 0.1198], ["S", "4c", 0.3508, 0.25, 0.0207]]}}, "measured": ["Measured at an unlisted temperature: a = 11.200 Å, b = 3.987 Å and c = 4.334 Å (Zeitschrift für Kristallographie 148, 295, 1978; COD 8104281). The relaxed volume is 0.3% smaller. In the measured cell, the relaxed fractional coordinates put every atom within 0.03 Å of its measured place."], "notes_on_the_results": {"notes": ["Relaxed SnS: space group Pnma, 8 atoms in the primitive cell, 24.11 Å³ per atom, 5.19 g/cm³", "Neighbours: Sn has 6 S (3 at 2.63 to 2.65 and 3 at 3.33 to 3.35 Å) [SnS₃ trigonal pyramid]. S has 6 Sn (3 at 2.63 to 2.65 and 3 at 3.33 to 3.35 Å). The shortest Sn–Sn distance is 3.46 Å.", "The strongest bonds, judged by their lengths, form layers, and the shortest contact between those is Sn–S at 3.35 Å.", "Formation energy: −0.480 eV per atom, from grey Sn (space group Fd-3m) and orthorhombic S₈ (space group Fddd).", "Magnetism: no moments survive from a start with parallel spins.", "Band gap (OFR2): 0.81 eV, indirect, from a point near k = (0.01, 0, 0.45) to a point near k = (0, 0.32, 0). The least direct gap is 1.04 eV, at a point near k = (0, 0.31, 0). Here k is in the reciprocal axes of the conventional cell."]}, "run_times": {"this_calculation": ["VASP, OFR2 single point (8 atoms, 24 k-points, spin-polarised, light settings): 1.7 min on 4 vCPUs (AMD EPYC).", "The learned potential PET-OMat, finite-difference Hessian to precondition DFT's relaxation, 2 runs (8 atoms): 9 to 10 s each on 4 vCPUs.", "VASP, OFR2 relaxation (8 atoms, 24 k-points, 5 steps): 7.0 min on 4 vCPUs (AMD EPYC).", "VASP, OFR2 relaxation (8 atoms, 100 k-points, 4 steps): 5.1 min on 16 vCPUs (Intel Xeon).", "VASP, OFR2 single point with band energies (8 atoms, 50 k-points, bands at 177 k-points): 9.1 min on 4 vCPUs (AMD EPYC).", "Together these used 2.6 vCPU-hours."]}}